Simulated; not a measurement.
{"formula": "FeAl6", "space_group": "Cmcm", "property": "pair of antisites", "of": {"defect": "Al and Fe on each other's sites", "charge": 0}, "method": {"name": "r²SCAN supercell, relaxed in a fixed cell", "program": "dft", "known_error": "It wasn't checked against measurement; in seven tests a larger cell changed it by up to 0.34 eV, and may change it by more where the two atoms aren't neighbours or leave their sites."}, "notes": ["Two nearby atoms of unlike elements, from among Al and Fe, were exchanged in a supercell of 56 atoms that repeats every 9.8 Å, and all atoms were relaxed in the fixed cell.", "An element's sites are numbered in the order in which the structure lists them.", "The remaining notes are on the crystal's structure and ground state.", "r²SCAN puts the magnetic metals Cr, Fe and Co too low in energy beside many of their compounds, so one that has been made can seem unstable, most of all where that element is among its competing phases."], "values": {"energy_to_exchange_two_nearby_atoms_eV": 1.52}, "structure": {"cell": {"a": 7.38, "b": 6.408, "c": 8.682}, "sites": [["Fe", "4c", 0, 0.0386, 0.25], ["Al", "8e", 0.1767, 0, 0], ["Al", "8f", 0, 0.3524, 0.0984], ["Al", "8g", 0.1819, 0.7088, 0.25]], "relaxed_in": "r²SCAN", "starting_structure": "a calculated one from the Materials Project"}, "ground_state": {"method": "r²SCAN", "program": "dft", "energy_above_hull_meV_per_atom": 6, "magnetic_order": "none"}, "notes_on_the_results": {"notes": ["The cheapest pair is Al2–Fe (2.40 Å), whose exchange takes 1.52 eV.", "The mean distance to the atoms that were nearest to each site goes from 2.53 to 2.47 Å with Fe on Al2's site (3 Al) and from 2.52 to 2.61 Å with Al on Fe's site (9 Al and 1 Fe, which end at 2.45 to 2.69 Å). The distances that shorten by 0.4 Å or more, to under 3.6 Å, are 2 Al–Al from 3.38 to 2.88 Å and 1 Al–Al from 3.93 to 3.42 Å.", "The exchanged atoms' moments: Fe +1.2 μB, against +0.0 on its own site. Each is counted in a sphere whose size follows the atom's shortest bond, so part of a change can come from that. It has a moment of 0.77 μB.", "A learned potential (PET-OMat) gave DFT its first guesses, and found no other low minimum by pushing the atoms around this pair, leaving aside any in which it goes back. Also relaxed: Al1–Fe (2.54 Å), 0.27 eV higher. Further pairs were relaxed only with that potential, which puts Al3–Fe (2.50 Å) and Al3–Fe (2.59 Å) higher, though it can misrank them."]}, "run_times": {"this_property": ["The learned potential PET-OMat, relaxations of a supercell with an antisite pair (56 atoms, 4 defect positions): 31 s on 16 vCPUs (AMD EPYC).", "r²SCAN relaxation in a fixed cell, 5 runs (56 atoms, 3×3×3 k-mesh): from 32 s (6 steps) to 2.4 min (spin-polarised, 5 steps) on 16 vCPUs (AMD EPYC), summing to 6.2 min.", "r²SCAN single point, 4 runs: from 10 s (14 atoms, 768 k-points) to 5.7 min (56 atoms, 192 k-points, spin-polarised) on 16 vCPUs (AMD EPYC), summing to 8.3 min.", "r²SCAN single point (14 atoms, 108 k-points): 8 s on 4 vCPUs (AMD EPYC).", "Together these used 4.0 vCPU-hours.", "Its runs, timed or not, include those on the perfect crystal."]}}